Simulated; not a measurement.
{"fragment": "CH3", "formula": "CH3", "covered_by": "Mo*, 24 in the cell, or 19.4 a nm²", "face": "tetragonal MoSi₂(112)", "about": "Part of a network of reactions for the thermal atomic layer deposition of MoSi2 on itself. The slab was cut from the crystal at rev-vdW-DF2's lattice (a = 3.215, c = 7.867 Å), and is 8.3 Å thick, with its lowest 57% of atoms held and Si outermost. In rev-vdW-DF2 it had the lowest surface energy of 19 endings of 9 low-index faces that aren't polar, each in its smallest cell, at chemical potentials midway between those of the film's equilibria with its two neighbouring solids. In rev-vdW-DF2's tests of this slab with Cl, CO and an adatom, a finer k-mesh than the energies' moved an energy of adsorption by up to 0.02 eV (1.8%), a wider cell (where the site was the same) by 0.03 eV (2.3%), and more held layers by 0.09 eV (7.4%), where the percentages are of those energies' mean size. Its outer atoms shift off their symmetric places, in patterns that lie within 0.02 eV a cell of one another. The film is taken to be this form of the crystal, though it may grow in another, or be amorphous.", "method": "Plane-wave PAW DFT in our DFT code. rev-vdW-DF2 made the structures and vibrations, from starts that learned potentials proposed, and r²SCAN+rVV10, optB88-vdW and RPBE are single points on those structures. optB88-vdW is close kin to rev-vdW-DF2, so their agreement shows little. RPBE has no dispersion, so it binds large fragments too weakly, to the slab and to each other. A star marks what is adsorbed. Energies are electronic, with no zero-point energy unless they say so. PET-MAD ran with D3 dispersion. The slab is Mo24Si60, with its lowest 48 atoms held, in a cell of 1.24 nm² by 27.5 Å, with a dipole correction. Its k-mesh is 2×2 shifted for structures and 3×3 for energies, which are extrapolated from a Gaussian smearing of 0.2 eV. Each energy had a search for lower electronic states. rev-vdW-DF2's also tested for a magnet, and the other methods have spin only where it found one. In a bond or a structure the slab's atoms are marked (s) and the layer's (l), and z is from the slab's highest atom under the layer alone. Atoms count as bonded within 1.22 times the sum of their covalent radii plus 0.1 Å, and hollows of different stacking aren't told apart. Wavenumbers are with the slab held still, so by the reduced mass the stretch of a bond to one of its atoms is too low, by up to about half where that atom is much the lighter. The layer is held still too, so the stretch of a heavy atom's bond to one of its light atoms can be several times too low. The layer serves as the surface. Its atoms stay near their places in the lowest arrangement found in which all touch the slab, and none of the slab's moves by over about 1.8 Å. Each energy is taken against that layer alone. Whatever the equation names is added to the whole layer. Whether such a layer would form, or last at a process's temperature, isn't tested here.", "the_layer_alone_in_rev-vdW-DF2": {"copies_by_their_bonds": {"Mo to 1 Si": 9, "Mo to 2 Mo and 5 Si": 6, "Mo to 1 Mo and 2 Si": 3, "Mo to 1 Mo and 3 Si": 3, "Mo to 2 Si": 3}, "contacts_of_bonding_length_between_copies": {"Mo–Mo": 73}}, "known_errors": ["Against 9 binding energies of H, O and small molecules on Ru, Rh and Ir, derived from measurements, the mean absolute error was 0.33 eV (29% of the mean size) in rev-vdW-DF2, 0.49 (43%) in r²SCAN+rVV10, 0.33 (29%) in optB88-vdW and 0.29 (25%) in RPBE. In rev-vdW-DF2, all of them were too strong. RPBE's error is mostly that of NH₃ and two alkanes, which it binds too weakly or not at all. In rev-vdW-DF2, 7 differences between them of over 0.2 eV (0.61 on average) were 25% off, and 100% had the right sign. So rev-vdW-DF2 missed our pass mark (0.2 eV and 25%, with differences under 50% off and 85% right in sign). Trends between faces are barely tested. No measured case had a halogen, a precursor or a large ligand, or was on Mo or a compound.", "That check is of clean faces. Among spectators only two values were checked, water's binding among O on Ru and CO's barrier to burning among O on Rh (with 0.44 of a layer, against the measured 0.5), and the mean absolute error was 0.18 eV (20% of the mean size) in rev-vdW-DF2, 0.33 (37%) in r²SCAN+rVV10, 0.18 (21%) in optB88-vdW and 0.27 (30%) in RPBE. These are too few for a pass.", "A lower arrangement may exist. A fragment that is no step's reactant has seldom had such a start.", "Of 161 random states and tops on covered faces, a search twice as long from another seed found one lower by over 0.1 eV for 29 (18%), by 1.12 eV at most, and only a higher one for 25. It found one for 1 of the 2 that had none.", "In 14 random cases with no spin in the narrower cells, VASP's r²SCAN+rVV10 gave the saddles' heights over their two ends within 0.008 eV of this program's on average (1.0% of their mean size), and 0.04 eV at worst."], "search": "The learned potential PET-MAD relaxed 32 starts, and then 16 changes to the lowest. Another learned potential relaxed the lowest again, with more starts. DFT relaxed 5 of the proposed structures.", "reaction": "CH3(g) → CH3*", "its_energy_eV": {"covered": {"rev-vdW-DF2": -3.08, "r²SCAN+rVV10": -2.99, "optB88-vdW": -3.0, "RPBE": -2.64, "range": "0.44 eV, 15% of their mean size (0.09 eV without RPBE)", "signs": "agree"}, "clean": {"rev-vdW-DF2": -2.84, "r²SCAN+rVV10": -2.8, "optB88-vdW": -2.82, "RPBE": -2.48}}, "rise_from_the_clean_face_eV": {"rev-vdW-DF2": -0.24, "r²SCAN+rVV10": -0.19, "optB88-vdW": -0.18, "RPBE": -0.16, "range": "0.08 eV, 42% of their mean size (0.06 eV without RPBE)", "signs": "agree"}, "in_rev-vdW-DF2": {"bonded": "C to 2 Mo; H to 1 Mo", "bonded_on_the_clean_face": "C to 1 Si", "bonds_to_the_slab_Å": {"C1–Mo(l)": [2.22, 2.42], "H3–Mo(l)": [2.15]}, "own_bonds_Å": {"C1–H2": 1.1, "C1–H3": 1.13, "C1–H4": 1.11}, "bader_charge_e": -0.47, "bader_charges_e": {"C1": -0.47, "H2": 0.03, "H3": -0.04, "H4": 0.02}, "work_function_eV": {"the_layer_alone": 4.26, "with_it": 4.33}, "wavenumbers_cm-1": "124 186 229 414 512 555 1204 1290 1381 2631 2901 2998", "structure_Å": "C1 0.00 0.00 4.67; H2 -0.31 -0.87 5.27; H3 1.07 0.20 4.99; H4 -0.52 0.91 5.03; Mo(l) 1.70 0.03 2.94; Mo(l) -0.95 -0.13 2.67"}, "doubts": ["Some of these results are doubtful; see the notes after them."], "notes_on_the_results": {"doubts": ["CH3* moves distant atoms of the slab or the layer by up to 0.88 Å, so its energy may include a change of the face itself."]}, "run_times": ["a search for a fragment's layers with the learned potential PET-MAD (112 atoms): 2,851 s on 16 vCPUs (AMD EPYC).", "anneals by molecular dynamics, and relaxations with a learned potential, and not DFT (108 atoms): 99 s on one shared H100.", "relaxations with a learned potential, and not DFT, 2 runs (108 to 112 atoms): 1 to 14 s each on one shared H100.", "rev-vdW-DF2 relaxation of a slab in our DFT code, 10 runs (108 to 112 atoms): 120 to 2,302 s each on 16 vCPUs (AMD EPYC, Intel Xeon).", "rev-vdW-DF2 single point on a slab in our DFT code, with a search for lower electronic states, 4 runs (108 to 112 atoms): 69 to 493 s each on 16 vCPUs (AMD EPYC, Intel Xeon).", "a search for a fragment's poses with the learned potential PET-MAD (112 atoms): 470 s on 16 vCPUs (AMD EPYC).", "r²SCAN+rVV10 single point on a slab in our DFT code, with a search for lower electronic states, 2 runs (108 to 112 atoms): 206 to 256 s each on 16 vCPUs (AMD EPYC).", "optB88-vdW single point on a slab in our DFT code, with a search for lower electronic states, 2 runs (108 to 112 atoms): 78 to 135 s each on 16 vCPUs (AMD EPYC, Intel Xeon).", "RPBE single point on a slab in our DFT code, with a search for lower electronic states, 2 runs (108 to 112 atoms): 77 to 173 s each on 16 vCPUs (Intel Xeon).", "rev-vdW-DF2 force constants of an adsorbate by finite differences in our DFT code (112 atoms): 1,520 s on 16 vCPUs (Intel Xeon)."]}